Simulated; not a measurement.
{"formula": "Ca3Mn2O7", "space_group": "I4/mmm", "property": "lattice thermal conductivity", "of": {"temperature_K": 300}, "method": {"name": "harmonic phonons by finite displacements in r²SCAN+U", "program": "Our DFT code for the forces and phonopy 4.13 for the interpolation, with our own scripts for the force constants and sums", "known_error": "In our tests of r²SCAN, 11 of 136 crystals with a measured structure had an imaginary mode, and in 7 crystals whose lowest mode was at 20i to 73i cm⁻¹, VASP's lay within 9 cm⁻¹ of it."}, "notes": ["Its magnetic state has less symmetry than its space group, as has any distortion that comes with it, which can split modes, and where it makes two kinds of one named point, the softer is listed.", "Wavevectors q are in the reciprocal axes of the conventional cell.", "The remaining notes are on the crystal's structure and ground state.", "A real form can lie above another if it is made at high pressure or temperature. DFT can also misrank two forms, as r²SCAN puts rutile above anatase, and hcp Co above bcc.", "In our tests on oxides, the gap in r²SCAN with a U missed measured ones by 0.5 eV on average, and was about as often too wide as too narrow.", "r²SCAN+U can choose the wrong magnetic order, or give one to a crystal that really has none."], "caution": "The crystal's structure or ground state is in some doubt; see the notes after the results.", "structure": {"cell": {"a": 3.713, "c": 19.227}, "sites": [["Ca", "2a", 0, 0, 0], ["Ca", "4e", 0, 0, 0.1844], ["Mn", "4e", 0, 0, 0.4007], ["O", "2b", 0, 0, 0.5], ["O", "4e", 0, 0, 0.3028], ["O", "8g", 0, 0.5, 0.098]], "relaxed_in": "r²SCAN+U (U = 1.7 eV on Mn)", "starting_structure": "a calculated one from the Materials Project"}, "values": {"conductivity_W_per_m_K": null}, "ground_state": {"method": "r²SCAN+U", "program": "our DFT code", "energy_above_hull_meV_per_atom": 24, "magnetic_order": "antiferromagnetic"}, "notes_on_the_results": {"notes": ["No conductivity was calculated, since the Boltzmann equation needs every phonon to be real.", "There are imaginary modes at 3 of the 5 wavevectors that were calculated. The lowest calculated mode is 163i cm⁻¹ at q = (1/2, 1/2, 0). It has 100% of its kinetic energy on O, and moves the atoms mostly perpendicular to c. O moves furthest. So the crystal would distort at 0 K, unless zero-point motion prevents it. Heat can make such a structure stable, which harmonic phonons can't show.", "The remaining notes are on the crystal's structure and ground state.", "Another structure of this formula, a measured one (COD 2012432) in space group Cmc2_1, lies 18 meV per atom below the crystal."]}, "run_times": {"this_property": ["Our DFT code, r²SCAN+U single point, 54 runs (spin-polarised): from 31 s (24 atoms, 96 k-points) to 1.7 min (48 atoms, 48 k-points) on 16 vCPUs (AMD EPYC), summing to 51 min.", "Our DFT code, PBEsol+U single point (24 atoms, 36 k-points, spin-polarised): 16 s on 4 vCPUs (AMD EPYC).", "Our DFT code, PBEsol+U single point, 2 runs (24 atoms, spin-polarised): 13 s (189 k-points) and 16 s (160 k-points) on 16 vCPUs (AMD EPYC).", "Our DFT code, PBEsol+U relaxation (24 atoms, 72 k-points, spin-polarised, 5 steps): 13 s on 16 vCPUs (AMD EPYC).", "Our DFT code, PBEsol+U single point with band energies, 2 runs (24 atoms, 189 k-points, spin-polarised): 15 s (bands at 8 k-points) and 39 s (bands at 100 k-points) on 16 vCPUs (AMD EPYC).", "Our DFT code, PBEsol+U DFPT permittivity and Born charges with their ground state (24 atoms, 120 k-points, 800-point k-mesh for the field's response in a reduced basis, spin-polarised): 11 min on 32 vCPUs (AMD EPYC).", "phonopy, phonon spectrum and thermal properties from given force constants (12 atoms): 5 s on 4 vCPUs (AMD EPYC).", "phonopy, phonon density of states from given force constants (12 atoms): 3 s on 4 vCPUs (AMD EPYC).", "Together these used 20 vCPU-hours."]}}